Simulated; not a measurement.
{"formula": "Ca2YSnN", "space_group": "P4/mmm", "property": "optical response and colour of a metal", "method": {"name": "r²SCAN", "program": "dft", "known_error": "In our tests on 21 metals, its reflectance near 633 nm missed the measured one by 4 percentage points in the median, but by 19 to 28 in copper, TiN and AuAl₂, and in an earlier test by 38 in VN."}, "notes": ["The spectrum is that of independent particles, without local fields or spin–orbit coupling. The free electrons' damping isn't calculated, but taken as 0.1 eV. The transitions between bands are smeared by 0.1 eV, and their lifetimes, which would smooth peaks and dips, are left out.", "A reflectance is a flat surface's at normal incidence, and the colour is that of its mirror reflection in daylight. They and ε are means over polarisations. The film is free-standing and has that mean ε, and the sunlight is AM1.5G. The sphere is far smaller than the wavelength, and a value for a range is a mean over photon energy."], "caution": "Some of these results are doubtful; see the notes after them.", "structure": {"cell": {"a": 4.84, "c": 4.815}, "sites": [["Ca", "2e", 0, 0.5, 0.5], ["Y", "1a", 0, 0, 0], ["Sn", "1c", 0.5, 0.5, 0], ["N", "1b", 0, 0, 0.5]], "relaxed_in": "r²SCAN", "starting_structure": "a calculated one from the Alexandria database"}, "values": {"unscreened_plasma_energy_of_free_electrons_eV": null, "polarisation_of_plasmon_and_onset": "none, as they are those of the mean ε", "lowest_plasmon_eV": null, "interband_onset_eV": null, "reflectance_percent": {"450 nm": 37, "550 nm": 37, "633 nm": 36, "650 nm": 36}, "permittivity_at_633_nm": {"ε1": 9.5, "ε2": 9.4}, "interband_ε2": {"0.5 eV": 7.9, "0.75 eV": 9.4, "1 eV": 9.9, "1.25 eV": 9.5, "1.5 eV": 9.0, "2 eV": 9.4, "3 eV": 11, "5 eV": 8.1}, "colour_CIELAB": {"L*": 67, "a*": 0, "b*": -1, "C*": 1}, "sunlight_absorbed_by_an_opaque_piece_percent": 63, "daylight_through_a_10_nm_film_percent": 39, "width_of_hyperbolic_range_eV": 0.0, "absorption_of_a_small_sphere_in_water_um2_per_um3": {"400 to 700 nm": 11, "700 to 1350 nm": 4.7}, "mean_interband_ε2_from_800_to_2500_nm": 9.3}, "ground_state": {"method": "r²SCAN", "program": "dft", "energy_above_hull_meV_per_atom": 64, "magnetic_order": "none"}, "notes_on_the_results": {"notes": ["In this method it is a semimetal, whose few free carriers depend on how the Fermi level is smeared. Their plasma energy comes out about 1.1 eV (1.2 across c and 1.0 along c), which is too rough to count as a value, and the plasmon gets none either.", "Up to 8 eV, the mean ε₂ of the transitions between bands has local peaks of 15 at 3.4 eV and 9.6 at 5.2 eV. It is already over 1 at 0.3 eV, the lowest energy that is looked at, so no onset is given.", "Between 0.5 and 5 eV, a small sphere of it in water absorbs with its most prominent peak at 4.76 eV, where its cross-section for each volume is 67 μm² per μm³ and ε is −1.4 + 5.8i for the polarisation that absorbs most. The sphere's plasmon needs ε₁ near −3.5 and a small ε₂.", "From 3.45 eV to 4.21 eV, ε₁ is negative for one polarisation and positive for another, and that is the widest of several such stretches. But to count as hyperbolic it has to be larger in size than ε₂ in both, and no such range is 0.05 eV wide. Within that stretch it comes nearest at 3.56 eV, where ε is −2.3 + 13i across c and 4.8 + 11i along c."]}, "run_times": {"this_property": ["r²SCAN single point with independent-particle optics (5 atoms, 588 k-points, 294-point k-mesh for the optics, 74 bands, k·p interpolation between the k-points): 35 s on 4 vCPUs (AMD EPYC)."]}}